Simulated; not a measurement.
{"series": "Ions by the loss of NEt2 from Nb(NEt2)ₙ, in the gas", "what_changes": "the number of NEt2 ligands, n", "about": "These values are gathered from the members' own records, and the series may have further members that aren't given here. A pair of members is compared in the methods that have both. The methods disagree on it if two put it in opposite orders, each by more than any stated margin, and it's otherwise too close to tell if one is within that margin. Signs are counted likewise. A percentage is null where the mean size is within the margin. Agreement between methods doesn't show that they're right.", "quantities": [{"quantity": "the threshold at 0 K of dissociative attachment, with the electron on what is lost, in eV", "methods_and_checks": ["A threshold is the least energy that an electron has to bring for the parts at rest, with no barrier or resonance calculated, and a negative one means that the step gives out energy. Single points in PySCF, in a triple-zeta basis with diffuse functions (quadruple zeta for CCSD(T)), on ωB97X-D3(BJ) structures, with a shared spin–orbit shift and, unless the value is vertical, zero-point energy. A member may never have been made. Each ion has the lowest form that any start reached. Other isomers weren't searched for, and may lie lower. Thresholds of attachment aren't checked against measurements."], "members": [{"member": "e⁻ + Nb(NEt2) → Nb + NEt2⁻", "ωB97M-V": 2.63, "PBE0-D3(BJ)": 2.75, "r²SCAN-D4": 2.69, "B2GP-PLYP-D3(BJ)": 2.89, "CCSD(T)": 2.82}, {"member": "e⁻ + Nb(NEt2)2 → Nb(NEt2) + NEt2⁻", "ωB97M-V": 3.01, "PBE0-D3(BJ)": 2.97, "r²SCAN-D4": 2.86, "B2GP-PLYP-D3(BJ)": 3.17}, {"member": "e⁻ + Nb(NEt2)3 → Nb(NEt2)2 + NEt2⁻", "ωB97M-V": 2.64, "PBE0-D3(BJ)": 2.54, "r²SCAN-D4": 2.4, "B2GP-PLYP-D3(BJ)": 2.69}], "agreement": {"margin": 0.05, "all methods": {"on_each_member's_sign": {"agree": 3, "disagree": 0}, "on_each_pair's_order": {"agree": 2, "disagree": 0, "too_close_to_tell": 1}}, "PBE0-D3(BJ) against ωB97M-V": {"on_each_member's_sign": {"agree": 3, "disagree": 0}, "on_each_pair's_order": {"agree": 2, "disagree": 0, "too_close_to_tell": 1}, "mean_difference": -0.00667, "mean_absolute_difference_as_percent_of_the_mean_size": 3.1, "mean_absolute_difference_in_changes_between_members_as_percent_of_their_mean_size": 57.9}, "r²SCAN-D4 against ωB97M-V": {"on_each_member's_sign": {"agree": 3, "disagree": 0}, "on_each_pair's_order": {"agree": 2, "disagree": 0, "too_close_to_tell": 1}, "mean_difference": -0.11, "mean_absolute_difference_as_percent_of_the_mean_size": 5.4, "mean_absolute_difference_in_changes_between_members_as_percent_of_their_mean_size": 78.9}, "B2GP-PLYP-D3(BJ) against ωB97M-V": {"on_each_member's_sign": {"agree": 3, "disagree": 0}, "on_each_pair's_order": {"agree": 2, "disagree": 0, "too_close_to_tell": 1}, "mean_difference": 0.157, "mean_absolute_difference_as_percent_of_the_mean_size": 5.7, "mean_absolute_difference_in_changes_between_members_as_percent_of_their_mean_size": 55.3}}}, {"quantity": "the threshold at 0 K of dissociative ionisation, in eV", "methods_and_checks": ["A threshold is the least energy that an electron has to bring for the parts at rest, with no barrier or resonance calculated, and a negative one means that the step gives out energy. Single points in PySCF, in a triple-zeta basis with diffuse functions (quadruple zeta for CCSD(T)), on ωB97X-D3(BJ) structures, with a shared spin–orbit shift and, unless the value is vertical, zero-point energy. A member may never have been made. Each ion has the lowest form that any start reached. Other isomers weren't searched for, and may lie lower. The check that follows covers only the members that are marked as within it. On 16 measured thresholds of dissociative ionisation (of halomethanes, three hydrides and three carbonyls), ωB97M-V is off by a mean of 0.25 eV (2.1%), which passes the limit of 3% that was set beforehand, as do its trends."], "members": [{"member": "e⁻ + Nb(NEt2) → Nb⁺ + NEt2 + 2 e⁻", "note": "ωB97M-V is 0.44 eV from CCSD(T) for this value, so the main value is unsure. One determinant may give only part of the spin–orbit lowering of the free Nb⁺, so thresholds that produce it may be too high.", "ωB97M-V": 9.87, "PBE0-D3(BJ)": 10.2, "r²SCAN-D4": 10.36, "B2GP-PLYP-D3(BJ)": 10.22, "CCSD(T)": 10.31}, {"member": "e⁻ + Nb(NEt2)2 → Nb(NEt2)⁺ (rearranged) + NEt2 + 2 e⁻", "note": "Nb(NEt2)⁺ has 2 new Nb–C contacts at a bonding distance (2.71, 2.73 Å). So this value isn't comparable with an intact ion's.", "ωB97M-V": 9.22, "PBE0-D3(BJ)": 9.24, "r²SCAN-D4": 9.21, "B2GP-PLYP-D3(BJ)": 9.42}, {"member": "e⁻ + Nb(NEt2)3 → Nb(NEt2)2⁺ (rearranged) + NEt2 + 2 e⁻", "note": "Nb(NEt2)2⁺ has 1 new Nb–C contact at a bonding distance (2.66 Å). So this value isn't comparable with an intact ion's.", "ωB97M-V": 8.78, "PBE0-D3(BJ)": 8.58, "r²SCAN-D4": 8.42, "B2GP-PLYP-D3(BJ)": 8.72}], "agreement": {"margin": 0.05, "all methods": {"on_each_member's_sign": {"agree": 3, "disagree": 0}, "on_each_pair's_order": {"agree": 3, "disagree": 0}}, "PBE0-D3(BJ) against ωB97M-V": {"on_each_member's_sign": {"agree": 3, "disagree": 0}, "on_each_pair's_order": {"agree": 3, "disagree": 0}, "mean_difference": 0.05, "mean_absolute_difference_as_percent_of_the_mean_size": 2.0, "mean_absolute_difference_in_changes_between_members_as_percent_of_their_mean_size": 48.6}, "r²SCAN-D4 against ωB97M-V": {"on_each_member's_sign": {"agree": 3, "disagree": 0}, "on_each_pair's_order": {"agree": 3, "disagree": 0}, "mean_difference": 0.04, "mean_absolute_difference_as_percent_of_the_mean_size": 3.1, "mean_absolute_difference_in_changes_between_members_as_percent_of_their_mean_size": 78.0}, "B2GP-PLYP-D3(BJ) against ωB97M-V": {"on_each_member's_sign": {"agree": 3, "disagree": 0}, "on_each_pair's_order": {"agree": 3, "disagree": 0}, "mean_difference": 0.163, "mean_absolute_difference_as_percent_of_the_mean_size": 2.2, "mean_absolute_difference_in_changes_between_members_as_percent_of_their_mean_size": 37.6}}}, {"quantity": "the threshold at 0 K of dissociative attachment, with the electron on what remains, in eV", "methods_and_checks": ["A threshold is the least energy that an electron has to bring for the parts at rest, with no barrier or resonance calculated, and a negative one means that the step gives out energy. Single points in PySCF, in a triple-zeta basis with diffuse functions (quadruple zeta for CCSD(T)), on ωB97X-D3(BJ) structures, with a shared spin–orbit shift and, unless the value is vertical, zero-point energy. A member may never have been made. Each ion has the lowest form that any start reached. Other isomers weren't searched for, and may lie lower. Thresholds of attachment aren't checked against measurements."], "members": [{"member": "e⁻ + Nb(NEt2) → Nb⁻ + NEt2", "note": "One determinant may give only part of the spin–orbit lowering of the free Nb⁻, so thresholds that produce it may be too high.", "ωB97M-V": 2.59, "PBE0-D3(BJ)": 2.84, "r²SCAN-D4": 2.82, "B2GP-PLYP-D3(BJ)": 2.88, "CCSD(T)": 2.7}, {"member": "e⁻ + Nb(NEt2)2 → Nb(NEt2)⁻ + NEt2", "note": "In the reference determinant of B2GP-PLYP-D3(BJ), Nb(NEt2)⁻ is a mixture of spins (⟨S²⟩ is 4.11, against 3.75 for a pure quartet), which makes B2GP-PLYP-D3(BJ) less sure.", "ωB97M-V": 3.06, "PBE0-D3(BJ)": 3.19, "r²SCAN-D4": 3.13, "B2GP-PLYP-D3(BJ)": 3.37}, {"member": "e⁻ + Nb(NEt2)3 → Nb(NEt2)2⁻ + NEt2", "note": "In the reference determinant of B2GP-PLYP-D3(BJ), Nb(NEt2)2⁻ is a mixture of spins (⟨S²⟩ is 2.73, against 2.00 for a pure triplet), which makes B2GP-PLYP-D3(BJ) less sure.", "ωB97M-V": 2.99, "PBE0-D3(BJ)": 3.01, "r²SCAN-D4": 2.9, "B2GP-PLYP-D3(BJ)": 3.34}], "agreement": {"margin": 0.05, "all methods": {"on_each_member's_sign": {"agree": 3, "disagree": 0}, "on_each_pair's_order": {"agree": 2, "disagree": 0, "too_close_to_tell": 1}}, "PBE0-D3(BJ) against ωB97M-V": {"on_each_member's_sign": {"agree": 3, "disagree": 0}, "on_each_pair's_order": {"agree": 3, "disagree": 0}, "mean_difference": 0.133, "mean_absolute_difference_as_percent_of_the_mean_size": 4.6, "mean_absolute_difference_in_changes_between_members_as_percent_of_their_mean_size": 48.9}, "r²SCAN-D4 against ωB97M-V": {"on_each_member's_sign": {"agree": 3, "disagree": 0}, "on_each_pair's_order": {"agree": 3, "disagree": 0}, "mean_difference": 0.07, "mean_absolute_difference_as_percent_of_the_mean_size": 4.5, "mean_absolute_difference_in_changes_between_members_as_percent_of_their_mean_size": 68.1}, "B2GP-PLYP-D3(BJ) against ωB97M-V": {"on_each_member's_sign": {"agree": 3, "disagree": 0}, "on_each_pair's_order": {"agree": 2, "disagree": 0, "too_close_to_tell": 1}, "mean_difference": 0.317, "mean_absolute_difference_as_percent_of_the_mean_size": 11.0, "mean_absolute_difference_in_changes_between_members_as_percent_of_their_mean_size": 12.8}}}]}